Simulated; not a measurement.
{"formula": "RbNpF5", "space_group": "C2/c", "property": "magnetic ground state among collinear orders", "method": {"name": "r²SCAN+U (U = 1 eV on Np)", "program": "dft", "known_error": "Our tests don't give its error for the magnetic order of a compound of Np or Pu, and it can choose the wrong order, or give one to a crystal that really has none."}, "notes": ["The moments are spins alone, and a site's is that within a sphere whose radius is about 0.4 of its atom's shortest bond.", "The values with spin–orbit coupling rest on a further run, with no atom moved and the spins started along c. All the others leave it out. A small change in an actinide's spin doesn't show that the coupling matters little.", "The moments on neptunium are the spins alone, without the orbital moment, which opposes the spin and is usually as large or larger. The real moments on neptunium, and their order, may be quite different, or they may vanish.", "With spin–orbit coupling a gap in r²SCAN+U is usually too narrow, so it needn't be nearer the real one than the gap without."], "caution": "Some of these results are doubtful; see the notes after them.", "structure": {"cell": {"a": 10.71, "b": 7.8, "c": 9.037, "beta": 114.79}, "sites": [["Rb", "4e", 0, 0.4764, 0.25], ["Np", "4a", 0, 0, 0], ["F", "4e", 0, 0.0414, 0.25], ["F", "8f", 0.0055, 0.2737, 0.9806], ["F", "8f", 0.2172, 0.0086, 0.6087]], "relaxed_in": "r²SCAN+U (U = 1 eV on Np)", "starting_structure": "a calculated one from the Alexandria database"}, "values": {"magnetic_order": "antiferromagnetic", "kind_of_order_is_decided_in_this_method": true, "net_moment_μB_per_formula_unit": 0.0, "site_moments_μB": {"Np": [2.53, -2.53]}, "with_spin_orbit": {"sizes_of_spin_moments_μB": {"Np": 2.4}}, "without_it_on_the_same_k_points": {"sizes_of_spin_moments_μB": {"Np": 2.53}}, "list_of_orders": [{"order": "the ground state's order (spins opposed in all of the Np–Np pairs at 4.52 Å and half at 6.63 Å)", "energy_meV_per_magnetic_atom": -1.0}, {"order": "spins opposed in half of the Np–Np pairs at 4.52 Å and 1/4 at 6.63 Å", "energy_meV_per_magnetic_atom": -0.5}, {"order": "spins opposed in half of the Np–Np pairs at 4.52 Å and 3/4 at 6.63 Å", "energy_meV_per_magnetic_atom": -0.5}, {"order": "spins opposed in none of the Np–Np pairs at 4.52 Å and all at 6.63 Å", "energy_meV_per_magnetic_atom": -0.1}, {"order": "parallel spins", "energy_meV_per_magnetic_atom": 0}]}, "ground_state": {"method": "r²SCAN+U", "program": "dft", "energy_above_hull_meV_per_atom": 80}, "notes_on_the_results": {"notes": ["By their coarse meshes of k-points, the list's energies can be several meV off.", "Spins are opposed in all of the Np–Np pairs at 4.52 Å. The spins form alternating (001) layers, 4.1 Å apart. The pairs that F bridges at over 140° are Np–F–Np at 4.52 Å (164°), all opposed.", "This is the lowest state found from seven collinear starts. The list's distances and energies, per Np, are from rougher runs with fewer k-points, on the structure relaxed from parallel spins. With the full k-points, and relaxed only where that promised a gain, this state lies 0.9 meV per Np below parallel spins. Relaxing this order promised next to no gain, so its structure is the one to which the parallel start relaxed. The list leaves out the state without moments, which lies at +2489.", "The electrons with a U may settle in several states, and this is the lowest that a search found in this cell."]}}